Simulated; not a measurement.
{"series": "Loss of NH2 from MCp2(NH2)2 as a radical, in the gas", "what_changes": "the central atom, M", "about": "These values are gathered from the members' own records, and the series may have further members that aren't given here. A pair of members is compared in the methods that have both. The methods disagree on it if two put it in opposite orders, each by more than any stated margin, and it's otherwise too close to tell if one is within that margin. Signs are counted likewise. A percentage is null where the mean size is within the margin. Agreement between methods doesn't show that they're right.", "quantities": [{"quantity": "the reaction's enthalpy at 298 K, in kJ/mol", "methods_and_checks": ["Single points, in Gaussian bases, on PBE0-D3(BJ) structures, with shared vibrational and spin–orbit terms. CCSD(T) is in a triple-zeta basis, with MP2's correction to quadruple zeta. A member may never have been made. The check that follows covers only the members that are marked as within it. On 30 measured transition metals' bond enthalpies (nearly all to F, Cl or methyl, and none of them to Zr or Hf), ωB97M-V is off by a mean of 18 kJ/mol (4.8%), and passes the marks that were set beforehand."], "members": [{"member": "TiCp2(NH2)2", "note": "ωB97M-V's reaction energy is 28 kJ/mol below CCSD(T)'s 250 (both electronic), so the main value is unsure.", "ωB97M-V": 207.8, "PBE0-D3(BJ)": 210.4, "r²SCAN-D4": 226.9, "ωB97M(2)": 236.9, "CCSD(T)": 235.8}, {"member": "ZrCp2(NH2)2", "ωB97M-V": 336.2, "PBE0-D3(BJ)": 321.7, "r²SCAN-D4": 319.9, "ωB97M(2)": 339.9, "CCSD(T)": 334.6}, {"member": "HfCp2(NH2)2", "ωB97M-V": 364.6, "PBE0-D3(BJ)": 346.8, "r²SCAN-D4": 343.0, "ωB97M(2)": 366.6, "CCSD(T)": 363.1}], "agreement": {"margin": 4.0, "all methods": {"on_each_member's_sign": {"agree": 3, "disagree": 0}, "on_each_pair's_order": {"agree": 3, "disagree": 0}}, "PBE0-D3(BJ) against ωB97M-V": {"on_each_member's_sign": {"agree": 3, "disagree": 0}, "on_each_pair's_order": {"agree": 3, "disagree": 0}, "mean_difference": -9.9, "mean_absolute_difference_as_percent_of_the_mean_size": 3.8, "mean_absolute_difference_in_changes_between_members_as_percent_of_their_mean_size": 13.0}, "r²SCAN-D4 against ωB97M-V": {"on_each_member's_sign": {"agree": 3, "disagree": 0}, "on_each_pair's_order": {"agree": 3, "disagree": 0}, "mean_difference": -6.27, "mean_absolute_difference_as_percent_of_the_mean_size": 6.3, "mean_absolute_difference_in_changes_between_members_as_percent_of_their_mean_size": 26.0}, "ωB97M(2) against ωB97M-V": {"on_each_member's_sign": {"agree": 3, "disagree": 0}, "on_each_pair's_order": {"agree": 3, "disagree": 0}, "mean_difference": 11.6, "mean_absolute_difference_as_percent_of_the_mean_size": 3.8, "mean_absolute_difference_in_changes_between_members_as_percent_of_their_mean_size": 17.3}, "CCSD(T) against ωB97M-V": {"on_each_member's_sign": {"agree": 3, "disagree": 0}, "on_each_pair's_order": {"agree": 3, "disagree": 0}, "mean_difference": 8.3, "mean_absolute_difference_as_percent_of_the_mean_size": 3.4, "mean_absolute_difference_in_changes_between_members_as_percent_of_their_mean_size": 18.9}}}, {"quantity": "the length of the bond that breaks, in Å", "methods_and_checks": ["Relaxed in PBE0-D3(BJ), in the DFT code. On 33 measured gas-phase bond lengths, PBE0-D3(BJ) is off by a mean of 0.009 Å (0.5%), and passes the marks that were set beforehand."], "members": [{"member": "TiCp2(NH2)2", "PBE0-D3(BJ)": 1.958}, {"member": "ZrCp2(NH2)2", "PBE0-D3(BJ)": 2.08}, {"member": "HfCp2(NH2)2", "PBE0-D3(BJ)": 2.066}]}]}